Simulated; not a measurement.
{"formula": "TlMnZrF7", "space_group": "Cmcm", "property": "orbital make-up of the electronic states", "method": {"name": "r²SCAN+U (U = 1.7 eV on Mn), with Löwdin's projections of the states", "program": "our DFT code", "known_error": "In our tests on eleven compounds of Cr to Ni, VASP's U, which acts on other orbitals than our DFT code's, gave the d states 1 to 9 points more of the valence edge, in one made the lowest empty state another band's, and moved the d states' centre up by up to 0.4 eV and the anion's p down by up to 0.6 in the five where those were compared, while another choice of orbitals often changes a share by 10 to 60% of itself."}, "notes": ["Our DFT code projects the states on free atoms' orbitals, made orthogonal by Löwdin's method, and our own script averages over energy, so counts and shares are approximate.", "A shell's centre is the mean energy of the middle 80% of its filled states, over all its element's atoms, and its marks are the means around their 10% and 90% points. Its count includes its share of the bonds, so a formally empty shell has one too.", "What a shell has below the lowest energy that is counted, as in the 2s bands of N, O and F, is left out, so its count can be short.", "Energies are from the valence-band top, and states are counted down to −12 eV, or −17 for Tl 6s. A shell may have gaps between its marks, so its centre is a mean and needn't be a level. Weight in a distant band can pull a mark far out, and the centre too.", "The U lowers the filled states of the shell that it acts on and raises the empty ones, so these figures depend on its size.", "The shares of the highest filled and the lowest empty state are means over any states that are degenerate with them. Those within 0.3 eV can differ, since a flatter band nearby can outweigh that state.", "The rest of the states lies in shells that aren't named, such as most elements' outer s, or in no orbital, as between the atoms. Most metals' empty p shells aren't projected on, so their neighbours' counts and shares take in part of that weight.", "These states are calculated without spin–orbit coupling, which would split Tl 6p.", "The remaining notes are on the crystal's structure and ground state.", "A measured crystal that otherwise matches it is reported with a distortion to a lower symmetry, which the calculated one lacks.", "In our tests on five chlorides and bromides, the gap in r²SCAN with a U was up to 1.5 eV too narrow. We have tested no fluoride, whose gap may be several eV too narrow.", "With spin–orbit coupling a gap in r²SCAN+U is usually too narrow, so it needn't be nearer the real one than the gap without.", "r²SCAN+U can choose the wrong magnetic order, or give one to a crystal that really has none."], "caution": "The crystal's structure or ground state is in some doubt; see the notes after the results.", "values": {"filled_shells": {"Tl 6s": {"electrons_per_atom": 1.9, "centre_eV": -2.37, "lower_mark_eV": -5.2, "upper_mark_eV": -1.1}, "Tl 6p": {"electrons_per_atom": 0.3, "centre_eV": -4.05, "lower_mark_eV": -5.3, "upper_mark_eV": -2.6}, "Mn 3d": {"electrons_per_atom": 5.1, "centre_eV": -1.25, "lower_mark_eV": -4.6, "upper_mark_eV": -0.1}, "Zr 4d": {"electrons_per_atom": 1.5, "centre_eV": -4.98, "lower_mark_eV": -5.9, "upper_mark_eV": -3.4}, "F 2p": {"electrons_per_atom": 5.6, "centre_eV": -3.88, "lower_mark_eV": -5.4, "upper_mark_eV": -2.5}}, "shares_within_0.3_eV_of_the_valence_band_top_percent": {"Mn 3d": 72, "F 2p": 23, "Zr 4d": 1, "Tl 6s": 1, "the rest": 2}, "shares_within_0.3_eV_of_the_conduction_band_bottom_percent": {"Zr 4d": 71, "F 2p": 11, "Tl 6p": 11, "Mn 3d": 3, "the rest": 4}, "shares_of_the_highest_filled_state_percent": {"Mn 3d": 72, "F 2p": 23, "Tl 6s": 1, "Zr 4d": 1, "the rest": 3}, "shares_of_the_lowest_empty_state_percent": {"Tl 6p": 76, "F 2p": 4, "Zr 4d": 3, "Mn 3d": 1, "the rest": 17}}, "structure": {"cell": {"a": 6.679, "b": 10.962, "c": 8.299}, "sites": [["Tl", "4a", 0, 0, 0], ["Mn", "4c", 0, 0.3084, 0.25], ["Zr", "4c", 0, 0.6908, 0.25], ["F", "4c", 0, 0.5046, 0.25], ["F", "8f", 0, 0.2999, 0.506], ["F", "8g", 0.1828, 0.848, 0.25], ["F", "8g", 0.198, 0.1416, 0.25]], "relaxed_in": "r²SCAN+U (U = 1.7 eV on Mn)", "starting_structure": "a measured one from the Crystallography Open Database"}, "ground_state": {"method": "r²SCAN+U", "program": "our DFT code", "energy_above_hull_meV_per_atom": 0, "magnetic_order": "antiferromagnetic", "kind_of_order_is_decided_in_this_method": false}, "notes_on_the_results": {"notes": ["The remaining notes are on the crystal's structure and ground state.", "The crystal's relaxation began in space group P2_1/m with 20 atoms in the primitive cell, and ended within 0.03 Å of the higher symmetry of space group Cmcm.", "The magnetic order is undecided, since the lowest states are too close to rank with confidence.", "The gap depends on the order: in r²SCAN+U and on the same k-points, another state, with a net moment of 5.0 μB per formula unit, has a gap that is 0.20 eV narrower.", "The ground state's band edges weren't searched for again with spin–orbit coupling, so its gap with that may be too wide."]}, "run_times": {"this_property": ["Our DFT code, r²SCAN+U single point with density of states (40 atoms, 45 k-points, 360-point k-mesh for the density of states, spin-polarised): 3.8 min on 16 vCPUs (AMD EPYC)."]}}